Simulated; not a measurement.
{"formula": "CdZn3Se4", "space_group": "P-43m", "property": "a calculation that gave no result", "of": {"calculation": "a search for hops in a learned potential", "settings": {"ion": "Se", "by": "interstitial"}}, "method": {"name": "a search for hops in a learned potential, for the crystal as relaxed in r²SCAN", "program": "UPET 0.3.1, and the DFT code"}, "notes": ["The remaining notes are on the crystal's structure and ground state.", "The gap in r²SCAN is typically 20 to 30% too narrow, by our tests."], "caution": "The crystal's structure or ground state is in some doubt; see the notes after the results.", "structure": {"cell": {"a": 5.783}, "sites": [["Cd", "1a", 0, 0, 0], ["Zn", "3c", 0, 0.5, 0.5], ["Se", "4e", 0.2615, 0.2615, 0.2615]], "relaxed_in": "r²SCAN", "starting_structure": "a calculated one from the Materials Project"}, "ground_state": {"method": "r²SCAN", "program": "dft", "energy_above_hull_meV_per_atom": 14, "magnetic_order": "none"}, "notes_on_the_results": {"notes": ["No barrier is given for interstitial Se, since the learned potential PET-MAD lets the extra Se bond to another, as a neutral atom would and an ion wouldn't, so it may have missed the ion's own hops. So DFT had no sound path to calculate. The search ran in the learned potential PET-MAD, in a supercell of 64 atoms that repeats every 11.6 Å, with the crystal's lattice held. The interstitial and its saddles were then relaxed again in a cell of 256 atoms (20.0 Å), whose energies are given. The potential has no notion of charge. The interstitial can rest in several forms. Form A is a pair of Se atoms 2.41 Å apart that share one Se site. Form B, which is 0.31 eV higher, is a pair of Se atoms 2.49 Å apart that share one Se site. Form C, which is 0.33 eV higher, is at (0.27, 0.50, 0.50), with 1 Zn at 2.28 Å and 2 Se at 2.54 to 2.60 Å. Form D, which is 0.38 eV higher, is a pair of Se atoms 2.33 Å apart that share one Se site. Energies are counted from the interstitial's lowest form. The interstitial's lowest hops are one from form A to form A, in which 3 atoms move together, by 1.66, 1.26 and 1.26 Å, with its saddle at 0.24 eV; one from form A to form A, of 1.81 Å along ⟨110⟩, at 0.30 eV; one from form B to form C, of 0.86 Å, at 0.33 eV; one from form A to form D, of 1.36 Å, at 0.39 eV; one from form B to form D, of 0.87 Å, at 0.43 eV. Of 40 candidate hops, 9 were followed to a saddle, and 4 of those proved to be several hops in a row. As the potential relaxes them, without DFT, the hops that it followed to a saddle cross the crystal along ⟨110⟩ at 0.24 eV. That figure doesn't count as a value. Every barrier, place, length and energy here, but the perfect crystal's, comes from structures that the learned potential relaxed and DFT didn't. In the supercell the potential has 0.26 eV for the saddle that limits its own easiest path, and on the same structures, with no atom moved, a second potential, PET-OMat, has 0.16 eV.", "The remaining notes are on the crystal's structure and ground state.", "Learned potentials relaxed some other structures of this formula and put them higher, and DFT didn't calculate them, so one may still be lower."]}, "run_times": {"this_calculation": ["The learned potential PET-MAD, relaxations and nudged elastic bands for an interstitial's hops, then single points of the smaller cell in PET-OMat (65 atoms, at least 9 paths, minima and saddles relaxed again with 257 atoms): 8.3 min on 16 vCPUs (AMD EPYC)."]}}